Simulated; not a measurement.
{"formula": "FeAl2O4", "space_group": "I4_1/amd", "property": "lattice thermal conductivity", "of": {"temperature_K": 300}, "method": {"name": "the phonons' Boltzmann equation with three-phonon, four-phonon and isotope scattering but none by spins, and wave-like tunnelling between branches, on forces from r²SCAN+U", "program": "The DFT code, phono3py 4.13 and FourPhonon 1.3, with our own scripts for the force constants", "known_error": "In our test of r²SCAN near 300 K on 44 crystals that are bonded in three dimensions, it lay typically 13% above single crystals' measured values and 50% above polycrystals', and one in ten was off by a factor of 2. None of those was a metal or a magnet, or held hydrogen."}, "notes": ["The crystal is taken as perfectly ordered, and any mixing of its elements on one kind of site, as in a solid solution, would usually lower the conductivity, and greatly if their masses differ widely.", "The conductivity is a mean over directions, for the perfect lattice as it is at 0 K, whether or not that survives to this temperature.", "The force constants were fitted to the forces in 72 randomly displaced supercells, with Born charges found by perturbation theory with PBEsol+U, on the crystal as relaxed in that, with a U of 3.5 eV on Fe.", "The forces are those of the antiferromagnetic state that was calculated, at 0 K. Heat that the spins carry is left out, and so is their scattering of phonons. That scattering would lower the lattice's part, above all where the spins are disordered. In our test at 300 K, MnF₂, MnO and MnTe, and NiO and Fe₂O₃ with a U, came out at 0.7 to 1.4 times their measured conductivities, but Cr₂O₃ at 3.4 times.", "The strongest bonds set the cubic forces' share, which says little of a loosely held atom.", "The carriers' medians are weighted by the heat that each mode carries, and that of the free path needn't be the product of the other two. These medians follow whichever modes still carry the heat, so more scattering can raise them.", "Branches are counted from the lowest at each wavevector.", "The phonons' mesh has 490 wavevectors, and a listed mode's share of the heat is that of all its equivalent wavevectors together. The modes nearest Γ also stand for the longer waves that the mesh misses, so their shares, and those of the lowest frequencies, depend on the mesh.", "Tunnelling between branches is in the conductivity, and is left out of the shares of the heat and of the medians.", "The grains' walls are taken to scatter every phonon. The values by axis within one grain have the bulk crystal's tunnelling.", "The heat capacity and the diffusivity too are the vibrations' alone.", "Wavevectors q are in the reciprocal axes of the conventional cell.", "The remaining notes are on the crystal's structure and ground state.", "In our tests on oxides, the gap in r²SCAN with a U missed measured ones by 0.5 eV on average, and was about as often too wide as too narrow.", "r²SCAN+U can choose the wrong magnetic order, or give one to a crystal that really has none.", "With a U, an order of the d orbitals can distort a crystal far more than it really does."], "caution": "The crystal's structure or ground state is in some doubt; see the notes after the results.", "structure": {"origin_choice": 2, "cell": {"a": 5.716, "c": 8.294}, "sites": [["Fe", "4a", 0, 0.75, 0.125], ["Al", "8d", 0, 0, 0.5], ["O", "16h", 0, 0.0284, 0.2682]], "relaxed_in": "r²SCAN+U (U = 2.5 eV on Fe)", "starting_structure": "a calculated one from the Materials Project"}, "values": {"conductivity_W_per_m_K": 15, "conductivity_by_axis_W_per_m_K": {"a": 16, "b": 16, "c": 14}, "isotopically_pure_conductivity_W_per_m_K": 15, "conductivity_in_100_nm_grains_W_per_m_K": 9.0, "conductivity_by_axis_within_one_100_nm_grain_W_per_m_K": {"a": 9.6, "b": 9.6, "c": 7.8}, "frequency_below_which_heat_is_carried_in_100_nm_grains_cm-1": {"50%": 130, "90%": 396}, "percent_of_heat_by_the_lowest_three_branches_in_100_nm_grains": 57, "lattice_thermal_diffusivity_mm2_per_s": 5.0, "isochoric_heat_capacity_MJ_per_m3_K": 2.96, "heat_carriers": {"median_free_path_nm": 55, "median_speed_km_per_s": 4.2, "median_lifetime_ps": 11, "percent_of_heat_capacity_that_carries_half_the_heat": 0.72}, "frequency_below_which_heat_is_carried_cm-1": {"50%": 91, "90%": 320}, "percent_of_heat_by_frequency_cm-1": {"0 to 50": 19, "50 to 100": 35, "100 to 150": 19, "150 to 200": 6, "200 to 250": 4, "250 to 300": 6, "300 to 350": 4, "350 to 400": 1, "400 to 450": 2, "over 450": 4}, "percent_of_heat_by_branch": {"1": 20, "2": 29, "3": 24, "4": 2, "5": 3, "6": 2, "7 to 42": 20}, "modes_that_carry_the_most_heat": [{"branch": 3, "at": "q = (1/7, 0, 0)", "equivalent_wavevectors": 4, "frequency_cm-1": 74, "speed_km_per_s": 8.5, "lifetime_ps": 36, "percent_of_heat": 8.5}, {"branch": 2, "at": "q = (1/7, 0, 0)", "equivalent_wavevectors": 4, "frequency_cm-1": 44, "speed_km_per_s": 5.2, "lifetime_ps": 69, "percent_of_heat": 6.3}, {"branch": 3, "at": "q = (1/7, 0, 1/5)", "equivalent_wavevectors": 8, "frequency_cm-1": 103, "speed_km_per_s": 8.0, "lifetime_ps": 12, "percent_of_heat": 4.3}, {"branch": 2, "at": "q = (1/7, 0, 1/5)", "equivalent_wavevectors": 8, "frequency_cm-1": 49, "speed_km_per_s": 4.0, "lifetime_ps": 37, "percent_of_heat": 3.3}, {"branch": 2, "at": "q = (0, 0, 1/5)", "equivalent_wavevectors": 2, "frequency_cm-1": 42, "speed_km_per_s": 5.0, "lifetime_ps": 74, "percent_of_heat": 2.9}, {"branch": 1, "at": "q = (0, 0, 1/5)", "equivalent_wavevectors": 2, "frequency_cm-1": 42, "speed_km_per_s": 5.0, "lifetime_ps": 74, "percent_of_heat": 2.9}, {"branch": 3, "at": "q = (0, 0, 1/5)", "equivalent_wavevectors": 2, "frequency_cm-1": 68, "speed_km_per_s": 8.3, "lifetime_ps": 26, "percent_of_heat": 2.8}, {"branch": 2, "at": "q = (1/7, 1/7, 0)", "equivalent_wavevectors": 4, "frequency_cm-1": 63, "speed_km_per_s": 4.9, "lifetime_ps": 38, "percent_of_heat": 2.6}], "heat_capacity_weighted_anharmonic_linewidth_percent_of_frequency": 1.3, "cubic_forces_at_classical_thermal_displacements_percent_of_harmonic": 13, "four_phonon_percent_of_heat_carrying_phonons_scattering": 6, "tunnelling_percent_of_conductivity": 4}, "ground_state": {"method": "r²SCAN+U", "program": "dft", "energy_above_hull_meV_per_atom": 0, "magnetic_order": "antiferromagnetic"}, "notes_on_the_results": {"notes": ["The conductivity would be 6% higher without four-phonon scattering, and unchanged in the relaxation-time approximation.", "Our own correction for the longest sound waves, which phono3py's mesh samples poorly, gives 16% of the conductivity.", "Tunnelling isn't calculated again for the mean values without four-phonon scattering, with one isotope of each element and in grains, but is held at 0.63 W/(m K).", "By the fitted force constants, the lowest optical mode at Γ is 175 cm⁻¹, moving the atoms mostly perpendicular to c, with 96% of its kinetic energy on Fe; and the lowest mode of the waves that double the cell, at q = (1/2, 0, 1/2), is 91 cm⁻¹, moving the atoms mostly perpendicular to c, with 45% of its kinetic energy on Fe, 28% on O and 27% on Al.", "A separate calculation of its harmonic spectrum, by frozen waves, found no imaginary mode at its own wavevectors.", "The remaining notes are on the crystal's structure and ground state.", "The crystal's relaxation began in space group Fd-3m with 14 atoms in the primitive cell, and didn't keep that symmetry.", "The lowest calculated mixture of competing phases rests on the fitted energy of Fe, with which that metal's compounds are usually off by 0.1 eV for each of its atoms, and seldom by over 0.3. Alloys and other metal-rich compounds of Fe are left out in r²SCAN+U, and one of them might lower the mixture."]}, "run_times": {"this_property": ["Drawing of randomly displaced supercells: 1 s on 4 vCPUs (AMD EPYC).", "r²SCAN+U single point, 76 runs (spin-polarised): from 15 s (42 atoms, 9 k-points) to 75 s (70 atoms, 6 k-points) on 16 vCPUs, summing to 40 min.", "PBEsol+U single point, 4 runs (14 atoms, 75 k-points, spin-polarised): from 4 s (light settings) to 6 s on 4 vCPUs (AMD EPYC), summing to 20 s.", "PBEsol+U search for the lowest filling of the orbitals, 2 runs (14 atoms, 16 k-points, spin-polarised, light settings): 4 to 5 s each on 4 vCPUs (AMD EPYC).", "PBEsol+U relaxation (14 atoms, 75 k-points, spin-polarised, 5 steps): 9 s on 4 vCPUs (AMD EPYC).", "PBEsol+U relaxation (14 atoms, 7×7×7 k-mesh, spin-polarised, 2 steps): 9 s on 16 vCPUs (AMD EPYC).", "PBEsol+U single point with band energies, 3 runs (14 atoms, 7×7×7 k-mesh, spin-polarised): from 12 s (bands at 21 k-points) to 22 s (bands at 13 k-points) on 4 vCPUs (AMD EPYC), summing to 49 s.", "PBEsol+U DFPT permittivity and Born charges with their ground state (14 atoms, 5×5×5 k-mesh, 6×6×6 k-mesh for the field's response in a reduced basis, 8×8×8 k-mesh for the sum of the electric susceptibility, spin-polarised): 1.9 min on 16 vCPUs (AMD EPYC).", "phono3py and FourPhonon, phonon Boltzmann transport with three-phonon scattering and randomly sampled four-phonon processes, after a fit of force constants to given forces (14 atoms, 490 three-phonon q-points): 2.2 min on 16 vCPUs (Intel Xeon).", "Together these used 12 vCPU-hours."]}}